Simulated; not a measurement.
{"formula": "Ni4RhPt5", "space_group": "P4/mmm", "property": "magnetic moments under pressure", "method": {"name": "r²SCAN, from cells of slightly less and more volume with the shape and atoms relaxed, at 0 K", "program": "dft", "known_error": "In our tests of r²SCAN on three strongly magnetic metals, the net moment's fall with pressure was within 12% of the measured one in two of them, but three times too small in YFe₂, and in 29 crystals whose d ln m/d ln V was 1 or more, another meta-GGA found no magnetic order in half, and typically differed by a factor of two in the rest."}, "notes": ["The values leave out spin–orbit coupling.", "The remaining notes are on the crystal's structure and ground state.", "The magnetic orders were compared without spin–orbit coupling, which is strong on Rh, and can change which is lowest.", "r²SCAN can give a metal moments that are too large, or that the real one lacks, and can choose the wrong order."], "structure": {"cell": {"a": 2.714, "c": 18.238}, "sites": [["Ni", "2g", 0, 0, 0.2067], ["Ni", "2g", 0, 0, 0.4022], ["Rh", "1a", 0, 0, 0], ["Pt", "1d", 0.5, 0.5, 0.5], ["Pt", "2h", 0.5, 0.5, 0.109], ["Pt", "2h", 0.5, 0.5, 0.3046]], "relaxed_in": "r²SCAN", "starting_structure": "a calculated one from the Alexandria database"}, "values": {"log_moment_slope_with_log_volume": 1.02, "hydrostatic_bulk_modulus_GPa": 238}, "ground_state": {"method": "r²SCAN", "program": "dft", "energy_above_hull_meV_per_atom": 7, "magnetic_order": "ferromagnetic"}, "notes_on_the_results": {"notes": ["With 2% less and more volume (steps of 0.02 in ln V), and the shape and atoms relaxed, in the same magnetic order, the pressure changes by +5.00 and −4.50 GPa, which is a bulk modulus of 238 GPa. Each 1% of volume changes a by 0.30% and c by 0.40%.", "The integral of the spin density's size, which is 0.75 μB per atom, changes by −2.10% when squeezed and by +1.99% when stretched, so d ln m/d ln V is 1.02. The net moment changes by −0.125 and +0.118 μB per formula unit."]}, "run_times": {"this_property": ["r²SCAN relaxation in a fixed cell, 5 runs (10 atoms, 676 k-points, spin-polarised): from 23 s to 43 s (both of those: 1 step) on 16 vCPUs, summing to 2.8 min."]}}